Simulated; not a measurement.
{"formula": "FeF3", "space_group": "Fd-3m", "property": "refractive index and optical absorption", "method": {"name": "r²SCAN+U by independent particles, moved to HSE06's gap, without excitons, local fields, phonons or spin–orbit coupling", "program": "dft", "known_error": "We have no test on magnets, and in our tests on 54 other crystals with direct gaps over 1.2 eV, it missed the refractive index measured below the gap by 3% on average."}, "notes": ["In a magnet one shift for all transitions is crude, and those within an ion's own shell, which colour many such crystals, are missing. Its magnetic order, with its orbitals, has less symmetry than the given structure, and so adds to any difference between polarisations. Domains, or warmth, would average that part out.", "The onsets share the error of HSE06's gap. In our tests on 44 magnetic insulators of 3d metals, HSE06 missed the measured gap, mostly an edge of absorption, by 0.7 eV on average, and was usually too wide.", "The remaining notes are on the crystal's structure and ground state.", "A real form can lie above another if it is made at high pressure or temperature. DFT can also misrank two forms, as r²SCAN puts rutile above anatase, and hcp Co above bcc.", "In our tests on five chlorides and bromides, the gap in r²SCAN with a U was up to 1.5 eV too narrow. We have tested no fluoride, whose gap may be several eV too narrow.", "r²SCAN+U can choose the wrong magnetic order, or give one to a crystal that really has none."], "caution": "Some of these results are doubtful; see the notes after them.", "values": {"refractive_index_at_long_wavelengths": 1.44, "electronic_permittivity": 2.08, "refractive_index_at_589_nm": 1.46, "abbe_number": 31, "onset_of_direct_absorption_at_1_per_μm_eV": 5.04, "onset_above_band_gap_eV": 0.17, "onset_of_direct_absorption_at_10_per_μm_eV": 5.4, "direct_absorption_at_589_nm_per_μm": 0, "efficiency_of_an_ideal_solar_cell_0.5_μm_thick_by_direct_absorption_percent": 0.0}, "measured": ["Measured on FeF3 (rhombohedral, R-3c): refractive index 1.54 (single crystal, at 525 nm)."], "structure": {"origin_choice": 2, "cell": {"a": 10.363}, "sites": [["Fe", "16c", 0, 0, 0], ["F", "48f", 0.3106, 0.125, 0.125]], "relaxed_in": "r²SCAN+U (U = 2.5 eV on Fe)", "starting_structure": "a measured one from the Crystallography Open Database"}, "ground_state": {"method": "r²SCAN+U", "program": "dft", "energy_above_hull_meV_per_atom": 31, "magnetic_order": "antiferromagnetic"}, "notes_on_the_results": {"notes": ["Every transition is moved up by 1.28 eV, which makes the least direct gap 4.88 eV, as in HSE06. That is also its band gap, to within 0.02 eV.", "The transition across r²SCAN+U's least direct gap is weak: its Kane energy 2|p|²/m is 0.03 eV, as a mean over polarisations. That is summed over the 3 transitions within about 0.03 eV of the lowest. The first transition at that point whose mean Kane energy is 1 eV or more lies 2.37 eV higher.", "The polarisations' onsets lie close together: their spread, from where one reaches 1 per μm to where all do, is 0.02 eV.", "Up to 12 eV, the mean ε₂, smoothed, has peaks of 3.1 at 6.6 eV and 1.2 at 9.3 eV.", "The order of its spins splits polarisations that the given structure makes alike, so the spread of the onsets is unsure, and the birefringence may owe something to that order.", "The remaining notes are on the crystal's structure and ground state.", "The crystal lies 31 meV per atom above another structure of this formula, a measured one (COD 1000476) in space group R-3c.", "In its magnetic order, a distortion shifts atoms by up to 0.01 Å, which is averaged out in the structure that is given."]}, "run_times": {"this_property": ["HSE06 single point with band energies (32 atoms, 18 k-points, bands at 4 k-points, spin-polarised): 66 s on 32 vCPUs (AMD EPYC).", "r²SCAN+U single point with independent-particle optics, 2 runs (32 atoms, 72 k-points, spin-polarised): 59 s (1 k-point for the optics, 101 empty bands) and 15 min (151 empty bands) on 16 vCPUs (AMD EPYC).", "Together these used 4.9 vCPU-hours."]}}